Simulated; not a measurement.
{"formula": "LiSmEu2O4", "space_group": "Pnma", "property": "Mössbauer parameters", "of": {"nucleus": "151Eu"}, "method": {"name": "r²SCAN", "program": "our DFT code", "known_error": "In our tests its isomer shifts missed 26 measured ones by 1.3 mm/s on average, of a range of 14."}, "notes": ["The parameters are for atoms at rest. Velocities are for the γ ray of 21.54 keV. The coupling is eQVzz, for the ground level's tabulated quadrupole moment Q of +903 mb (Stone, IAEA, INDC(NDS)-0833, 2021). A site's number counts its element's sites in the structure's order.", "Spin–orbit coupling is left out, which can move the gradients at and beside Eu. In our tests it moved some heavy elements' by next to nothing, and Bi's in Bi₂Se₃ by over half.", "The gradients are those of the magnetic state, whose order, uneven filling of the orbitals or slight distortion can give a site a gradient or an asymmetry that the structure's symmetry forbids.", "In a metal, Eu that is really trivalent or of intermediate valence can come out too nearly divalent, with a shift that is several mm/s too low.", "The remaining notes are on the crystal's structure and ground state.", "Sm is calculated as trivalent, with its 4f electrons held in the core, so their moment and levels are left out. Its PAW file is pslibrary's, regenerated with an added f projector that was set by agreement with VASP.", "r²SCAN can make the volume of a compound of divalent Eu 5% too small.", "r²SCAN can choose the wrong magnetic order in a metal."], "caution": "The crystal's structure or ground state is in some doubt; see the notes after the results.", "values": {"sites": {"Eu1": {"isomer_shift_mm_per_s": -11.3, "quadrupole_coupling_mm_per_s": -6.7, "Vzz_1e21_V_per_m2": -5.33, "asymmetry": 0.75, "Vzz_axis": "along b"}, "Eu2": {"isomer_shift_mm_per_s": -10.2, "quadrupole_coupling_mm_per_s": -17.14, "Vzz_1e21_V_per_m2": -13.6, "asymmetry": 0.28, "Vzz_axis": "at 29° to its shortest bond (to O)"}}, "mean_isomer_shift_mm_per_s": -10.7}, "structure": {"cell": {"a": 11.442, "b": 3.456, "c": 11.514}, "sites": [["Li", "4c", 0.152, 0.25, 0.09], ["Sm", "4c", 0.3604, 0.25, 0.7958], ["Eu", "4c", 0.1354, 0.25, 0.575], ["Eu", "4c", 0.4015, 0.25, 0.3841], ["O", "4c", 0.0232, 0.25, 0.374], ["O", "4c", 0.2424, 0.25, 0.9566], ["O", "4c", 0.2601, 0.25, 0.2177], ["O", "4c", 0.4391, 0.25, 0.6062]], "relaxed_in": "r²SCAN", "starting_structure": "a calculated one from the Materials Project"}, "ground_state": {"method": "r²SCAN", "program": "our DFT code", "energy_above_hull_meV_per_atom": 18, "magnetic_order_without_the_4f_moments_of_Sm": "ferromagnetic", "kind_of_order_is_decided_in_this_method": false}, "notes_on_the_results": {"notes": ["No hyperfine field is given, since in our tests at Eu and Gd its contact part was 3 to 8 times the whole measured field.", "The isomer shift is against EuF₃, from the density at the nucleus by a straight line that is fitted to the measured shifts of 26 sites. It spreads the shifts of Eu(II) about half as widely again as they are measured. For Eu(III) it has held only in oxides and a fluoride. Beside Cl and Br, r²SCAN left that ion partly divalent, and its shift 4 mm/s too low. We haven't compared this nucleus's calculated couplings with measured ones. Any hyperfine field from the 4f moments of Sm is left out.", "The remaining notes are on the crystal's structure and ground state.", "The magnetic order is undecided, since the lowest states are too close to rank with confidence.", "r²SCAN puts europium's filled 4f states too high, which often closes a gap, and then makes its magnetic order unreliable. In that functional the crystal's electrons nearly fill whole bands, so the real one may well be a semiconductor."]}, "run_times": {"this_property": ["Our DFT code, r²SCAN single point with electric field gradients, 2 runs (32 atoms, spin-polarised): 94 s (108 k-points) and 3.3 min (264 k-points) on 16 vCPUs (AMD EPYC)."]}}